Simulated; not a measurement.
{"material": "amorphous Sc₀.₈Y₀.₂O₁.₅ on monolayer MoS₂", "family": "amorphous insulators on monolayer channels", "design": {"channel": "MoS2", "host": "Sc", "guest": "Y", "share": 0.2, "nitrogen": 0}, "what": "one cell of amorphous Sc₀.₈Y₀.₂O₁.₅", "formula": "Sc32Y8O60", "method": "Quenched from the melt with the learned potential PET-MAD, which also gave the vibrations, and relaxed with its cell in r²SCAN (our DFT code). The gap with vibrations is from one snapshot, so its difference from the gap at rest is noisy. A gap is at Γ. It passes over one filled level for every 20 anions, and up to as many empty ones that are spread over fewer than ten atoms. Our DFT code is version 0.2.0, and VASP is version 6.6.1, in our patched build r10. PET-MAD gives forces in two ways, as the gradient of its energy and by a quicker direct prediction, which needn't agree with it. This cell was quenched with the gradient, and the glasses in the method's own check against measurements with the direct forces. The optical permittivity is from r²SCAN in VASP.", "check_against_measurements": {"summary": "This method failed its check, against 20 barriers for holes by photoemission on MoS₂ and WS₂ of one or more layers. A change of insulator was 1.31 eV off (root mean square), where 0.5 was allowed and predicting no change gives 1.28. The values were 1.0 eV off, and the worst, one each of TiO₂ and ZnO, 2.5 eV. Three changes of channel on silica were 0.95 eV off, against 0.57. Six conduction edges by internal photoemission were from 0.4 eV too low to 1.4 eV too high. These figures are from before hydrogen was tethered to the anions in the melt. The channel's gap, which the barrier for electrons subtracts, is unchecked, as are the density, the permittivity and the bonds.", "properties": {}}, "caveats": ["By our own rule, a cell is partly crystallised if its cations' strongest Bragg peak is over half a perfect crystal's. Glassy ones have 0.15 to 0.4 of it, and some lie between.", "The hybrid's gaps of these glasses can miss those of real films by about 2 eV either way. Silica's is 9.9 eV against a measured 8.9 (Afanas'ev and Stesmans, 2000)."], "quench_ps": 14.1, "partly_crystallised": false, "density_g_cm3": 3.97, "optical_permittivity_zz": 4.034, "gap_ev": {"r2scan": 4.331, "hse06": 5.519, "dielectric_dependent_pbe0": 6.257, "dielectric_dependent_pbe0_with_vibrations": 6.083}, "cations": {"Sc": {"anions_around": 5.75, "median_bond_angstrom": 2.096}, "Y": {"anions_around": 6.375, "median_bond_angstrom": 2.283}}, "largest_force_left_ev_angstrom": 0.036, "structure_from_learned_potential": {"lattice_angstrom": [[10.925, 0.0, 0.0], [0.0, 10.925, 0.0], [0.0, 0.0, 10.925]], "sites_fractional": [["Y", 0.0908, 0.5575, 0.8421], ["Y", 0.7482, 0.5569, 0.9964], ["O", 0.0635, 0.6868, 0.9972], ["Sc", 0.1566, 0.0555, 0.9603], ["Sc", 0.0179, 0.2088, 0.4796], ["O", 0.1766, 0.4291, 0.156], ["Sc", 0.4682, 0.2236, 0.7238], ["Sc", 0.8069, 0.2329, 0.1933], ["O", 0.8145, 0.1704, 0.7575], ["O", 0.1276, 0.1302, 0.6146], ["Sc", 0.823, 0.9218, 0.5032], ["O", 0.8458, 0.8383, 0.1368], ["Y", 0.2067, 0.7828, 0.1103], ["Sc", 0.3994, 0.6965, 0.8119], ["O", 0.8764, 0.5795, 0.4225], ["O", 0.2175, 0.8829, 0.553], ["O", 0.0761, 0.6573, 0.239], ["Y", 0.2229, 0.5368, 0.3229], ["O", 0.4066, 0.8811, 0.7706], ["O", 0.9917, 0.8928, 0.3592], ["Sc", 0.1112, 0.7476, 0.6191], ["Sc", 0.2602, 0.9973, 0.6927], ["Y", 0.5331, 0.9381, 0.6139], ["O", 0.9707, 0.1528, 0.2875], ["O", 0.6122, 0.9475, 0.9935], ["O", 0.3402, 0.6667, 0.2278], ["O", 0.5569, 0.5996, 0.9193], ["O", 0.397, 0.0938, 0.5818], ["Sc", 0.7551, 0.2214, 0.5865], ["O", 0.8654, 0.943, 0.8523], ["Sc", 0.294, 0.5086, 0.6093], ["O", 0.6846, 0.3841, 0.148], ["Sc", 0.8271, 0.7273, 0.7201], ["O", 0.4704, 0.342, 0.8687], ["Sc", 0.6628, 0.8887, 0.1579], ["Sc", 0.312, 0.3364, 0.0275], ["Sc", 0.7243, 0.0501, 0.8845], ["Y", 0.6497, 0.665, 0.4976], ["O", 0.9785, 0.6253, 0.6809], ["Sc", 0.4485, 0.0101, 0.9252], ["O", 0.2099, 0.1393, 0.3588], ["O", 0.5644, 0.736, 0.1744], ["Sc", 0.8714, 0.2906, 0.8906], ["Sc", 0.7881, 0.4633, 0.3069], ["Sc", 0.44, 0.8029, 0.3083], ["Sc", 0.5211, 0.3876, 0.299], ["O", 0.0554, 0.9481, 0.0777], ["O", 0.3324, 0.3252, 0.6365], ["O", 0.4461, 0.427, 0.1262], ["O", 0.5203, 0.9682, 0.2634], ["O", 0.756, 0.8021, 0.378], ["O", 0.7101, 0.273, 0.3532], ["O", 0.3298, 0.6882, 0.9796], ["O", 0.3066, 0.9575, 0.0339], ["O", 0.4901, 0.7873, 0.4788], ["O", 0.0321, 0.1787, 0.8719], ["O", 0.9512, 0.8588, 0.6257], ["Sc", 0.161, 0.9617, 0.4054], ["Sc", 0.9036, 0.7192, 0.2967], ["O", 0.3703, 0.4273, 0.4156], ["O", 0.7055, 0.8337, 0.6244], ["Sc", 0.6161, 0.1075, 0.3481], ["O", 0.3068, 0.1249, 0.8327], ["O", 0.1187, 0.4352, 0.6714], ["O", 0.1218, 0.9476, 0.8063], ["O", 0.9429, 0.4563, 0.9528], ["Y", 0.3519, 0.0786, 0.1997], ["Y", 0.1763, 0.273, 0.7606], ["O", 0.8988, 0.3337, 0.5458], ["O", 0.9365, 0.3676, 0.2034], ["O", 0.4517, 0.5726, 0.6781], ["O", 0.8986, 0.0868, 0.5464], ["O", 0.5687, 0.0752, 0.7856], ["O", 0.7129, 0.3941, 0.8842], ["O", 0.8303, 0.7015, 0.8968], ["O", 0.2738, 0.8999, 0.2814], ["O", 0.1615, 0.6086, 0.5014], ["O", 0.6059, 0.3156, 0.6445], ["Sc", 0.4589, 0.6151, 0.0825], ["Sc", 0.0132, 0.5236, 0.1177], ["O", 0.4583, 0.21, 0.3327], ["O", 0.842, 0.5889, 0.1753], ["O", 0.7531, 0.0515, 0.2294], ["O", 0.6238, 0.5202, 0.363], ["Sc", 0.5927, 0.4735, 0.7559], ["O", 0.6658, 0.0572, 0.5113], ["Sc", 0.9334, 0.9863, 0.215], ["Sc", 0.5879, 0.3046, 0.0064], ["Sc", 0.3289, 0.2418, 0.4691], ["Sc", 0.9993, 0.492, 0.5411], ["O", 0.2148, 0.4103, 0.9013], ["O", 0.111, 0.3632, 0.4078], ["O", 0.7145, 0.5866, 0.6717], ["O", 0.2316, 0.6614, 0.7338], ["Sc", 0.1039, 0.2757, 0.2352], ["O", 0.2076, 0.1914, 0.0974], ["O", 0.4665, 0.1684, 0.0499], ["Sc", 0.9705, 0.0362, 0.7253], ["Sc", 0.9384, 0.8254, 0.9762], ["O", 0.7692, 0.1881, 0.0095]]}, "structure_after_r2scan": {"lattice_angstrom": [[10.938, 0.113, 0.15], [0.113, 10.906, -0.147], [0.15, -0.147, 10.91]], "sites_fractional": [["Y", 0.0797, 0.558, 0.8367], ["Y", 0.7499, 0.5572, 0.9983], ["O", 0.067, 0.684, 0.9997], ["Sc", 0.1581, 0.0547, 0.9606], ["Sc", 0.0206, 0.2115, 0.4804], ["O", 0.1775, 0.4256, 0.1566], ["Sc", 0.4678, 0.2277, 0.7275], ["Sc", 0.8041, 0.2308, 0.1913], ["O", 0.817, 0.1654, 0.7579], ["O", 0.1298, 0.1287, 0.6149], ["Sc", 0.8268, 0.9247, 0.5029], ["O", 0.8478, 0.8355, 0.1367], ["Y", 0.2066, 0.7829, 0.1144], ["Sc", 0.3919, 0.699, 0.8099], ["O", 0.8702, 0.5812, 0.423], ["O", 0.22, 0.8818, 0.5495], ["O", 0.0771, 0.6537, 0.2389], ["Y", 0.2244, 0.5354, 0.3213], ["O", 0.4068, 0.8825, 0.7671], ["O", 0.9936, 0.892, 0.3574], ["Sc", 0.1137, 0.7493, 0.6192], ["Sc", 0.2632, 0.9966, 0.6901], ["Y", 0.537, 0.9407, 0.6128], ["O", 0.9681, 0.1525, 0.2888], ["O", 0.6131, 0.9445, 0.9898], ["O", 0.3411, 0.6674, 0.2303], ["O", 0.561, 0.5969, 0.9205], ["O", 0.4001, 0.0946, 0.5807], ["Sc", 0.7576, 0.2202, 0.5896], ["O", 0.8656, 0.9351, 0.849], ["Sc", 0.2959, 0.5054, 0.6069], ["O", 0.6827, 0.3867, 0.1491], ["Sc", 0.8274, 0.7363, 0.7245], ["O", 0.4641, 0.3439, 0.8754], ["Sc", 0.6629, 0.8875, 0.1535], ["Sc", 0.3098, 0.3364, 0.0243], ["Sc", 0.7236, 0.0474, 0.882], ["Y", 0.6591, 0.6677, 0.4984], ["O", 0.9775, 0.6307, 0.6776], ["Sc", 0.4492, 0.0112, 0.9237], ["O", 0.2066, 0.1434, 0.3633], ["O", 0.5676, 0.7335, 0.1706], ["Sc", 0.869, 0.2869, 0.8929], ["Sc", 0.7867, 0.4643, 0.3043], ["Sc", 0.4422, 0.8027, 0.3097], ["Sc", 0.5229, 0.3874, 0.3], ["O", 0.0554, 0.9473, 0.0763], ["O", 0.3317, 0.324, 0.6411], ["O", 0.4444, 0.425, 0.128], ["O", 0.5209, 0.9673, 0.2641], ["O", 0.7576, 0.8072, 0.3778], ["O", 0.704, 0.275, 0.3493], ["O", 0.3323, 0.6897, 0.9821], ["O", 0.3075, 0.9568, 0.0325], ["O", 0.4967, 0.7894, 0.4782], ["O", 0.0306, 0.1747, 0.8737], ["O", 0.9544, 0.8619, 0.6226], ["Sc", 0.1582, 0.9645, 0.4086], ["Sc", 0.9047, 0.7179, 0.2958], ["O", 0.3658, 0.4269, 0.4228], ["O", 0.7097, 0.8398, 0.6258], ["Sc", 0.6156, 0.1068, 0.3496], ["O", 0.3046, 0.1264, 0.8347], ["O", 0.1138, 0.4313, 0.6682], ["O", 0.1248, 0.9447, 0.8028], ["O", 0.9396, 0.4542, 0.9503], ["Y", 0.3522, 0.0789, 0.1992], ["Y", 0.1725, 0.2738, 0.7632], ["O", 0.8959, 0.3357, 0.5483], ["O", 0.9347, 0.3631, 0.1949], ["O", 0.4496, 0.5689, 0.6816], ["O", 0.9053, 0.088, 0.5438], ["O", 0.5687, 0.0769, 0.7854], ["O", 0.7107, 0.3915, 0.8852], ["O", 0.8397, 0.6955, 0.8985], ["O", 0.275, 0.9036, 0.2817], ["O", 0.1618, 0.6068, 0.5018], ["O", 0.607, 0.3159, 0.6494], ["Sc", 0.4592, 0.6132, 0.0816], ["Sc", 0.0175, 0.5199, 0.113], ["O", 0.4579, 0.2101, 0.3321], ["O", 0.8442, 0.587, 0.1756], ["O", 0.7522, 0.0511, 0.2263], ["O", 0.6209, 0.5223, 0.3654], ["Sc", 0.5956, 0.4796, 0.7589], ["O", 0.6713, 0.0599, 0.5111], ["Sc", 0.933, 0.9846, 0.217], ["Sc", 0.5843, 0.3075, 0.0082], ["Sc", 0.3308, 0.2378, 0.4724], ["Sc", 0.9975, 0.4931, 0.538], ["O", 0.2057, 0.4126, 0.9044], ["O", 0.0999, 0.3702, 0.4033], ["O", 0.7141, 0.5948, 0.6766], ["O", 0.2278, 0.6613, 0.7353], ["Sc", 0.0989, 0.2756, 0.2338], ["O", 0.2076, 0.1897, 0.0963], ["O", 0.4663, 0.167, 0.0482], ["Sc", 0.9736, 0.0347, 0.7242], ["Sc", 0.9423, 0.8236, 0.9764], ["O", 0.7644, 0.186, 0.0085]]}, "run_times": ["r²SCAN and HSE06 on the channel in our DFT code, 2 runs (3 to 12 atoms): 8 to 30 s each on 16 vCPUs (AMD EPYC, Intel Xeon).", "melt and quench of the film with PET-MAD, 16 runs (127 atoms): 1,062 to 2,477 s each on 4 vCPUs (AMD EPYC, Intel Xeon).", "relaxation of the sheet on the film with PET-MAD and D3, 16 runs (163 atoms): 277 to 875 s each on 4 vCPUs (AMD EPYC, Intel Xeon).", "r²SCAN+rVV10 relaxation of the stack in our DFT code, 16 runs (163 atoms): 62 to 233 s each on 16 vCPUs (AMD EPYC, Intel Xeon).", "melt, quench and vibrations of the glass with PET-MAD, on its energy's gradient, 6 runs (100 atoms): 3,482 to 4,461 s each on 4 vCPUs (AMD EPYC).", "r²SCAN relaxation of the glass in our DFT code, 6 runs (100 atoms): 92 to 617 s each on 16 vCPUs (AMD EPYC, Intel Xeon).", "levels of the glass in our DFT code, once with HSE06 and twice with dielectric-dependent PBE0, 6 runs (100 atoms): 216 to 330 s each on 16 vCPUs (AMD EPYC, Intel Xeon)."]}